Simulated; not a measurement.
{"formula": "Y4BiSb2Se", "space_group": "P2/m", "property": "Bader charges", "method": {"name": "r²SCAN+rVV10, with Bader's analysis of the density", "program": "our DFT code", "known_error": "In our tests on over 100 crystals, our DFT code's and VASP's mean charges of an element differed by 0.01 e in the median, and by about 0.3 e at most, in perchlorates, where our DFT code's match a calculation with all the electrons."}, "notes": ["A Bader charge is not an oxidation state: in a salt it's usually smaller, and in an alloy it also counts how the atoms share the space.", "Our own script averages the atoms' charges, and gives any maximum of the density on a bond between two like atoms of a non-metal or metalloid to those atoms.", "Electrons between the atoms, as in an electride, count as an atom's unless the density has a maximum there.", "The values leave out spin–orbit coupling."], "structure": {"cell": {"a": 7.484, "b": 4.323, "c": 7.488, "beta": 109.52}, "sites": [["Y", "2m", 0.2486, 0, 0.7448], ["Y", "2n", 0.2516, 0.5, 0.2559], ["Bi", "1a", 0, 0, 0], ["Sb", "1e", 0.5, 0.5, 0], ["Sb", "1g", 0.5, 0, 0.5], ["Se", "1f", 0, 0.5, 0.5]], "relaxed_in": "r²SCAN+rVV10", "starting_structure": "a calculated one from the Alexandria database"}, "values": {"mean_charges_e": {"Y": 1.73, "Bi": -1.73, "Sb": -1.82, "Se": -1.54}, "mean_basin_volumes_Å3": {"Y": 16.9, "Bi": 42.5, "Sb": 41.6, "Se": 35.3}}, "ground_state": {"method": "r²SCAN+rVV10", "program": "our DFT code", "energy_above_hull_meV_per_atom": 13, "magnetic_order": "none"}, "run_times": {"this_property": ["Our DFT code, r²SCAN+rVV10 single point with Bader charges (8 atoms, 384 k-points): 17 s on 16 vCPUs (AMD EPYC)."]}}